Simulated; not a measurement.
{"formula": "VRhAl5", "space_group": "P4/mmm", "property": "relaxed structure and formation energy", "method": {"name": "r²SCAN", "program": "dft", "known_error": "On magnetic metals in our tests, it missed measured formation enthalpies by 0.08 eV per atom and volumes by 2% on average. Its competing phases and elements may have used any of our builds. Put on one zero, their energies agreed within 0.13 meV per atom in nine of ten, but about one magnetic run in fifty ended in another state."}, "notes": ["A learned potential took the relaxation's first steps, and DFT finished it. No distortion of lower symmetry was looked for, except any that an order of spins or orbitals brings, so the crystal may be unstable against one.", "The hull is built from a list of measured and predicted phases of these elements, in the same method. Most of those were relaxed by a learned potential and then loosely by DFT, which in a few left the potential's cell as it was.", "In our tests the cohesive energies of 22 transition metals missed by 0.4 eV per atom on average, and a compound carries its elements' errors in proportion.", "The states at the Fermi level are averaged over about 0.1 eV.", "A label such as Al1 counts that element's sites, in the structure's order.", "The formation energy is relative to bcc V, fcc Rh and fcc Al.", "Our list of phases has no other structure of this formula, so none was compared.", "r²SCAN can give a metal moments that are too large, or that the real one lacks, and can choose the wrong order."], "caution": "Some of these results are doubtful; see the notes after them.", "values": {"formation_energy_eV_per_atom": -0.496, "energy_above_hull_meV_per_atom": 73, "cohesive_energy_eV_per_atom": 4.51, "band_gap_eV": 0.0, "states_at_fermi_level_per_eV_per_atom": 0.38, "unenhanced_sommerfeld_coefficient_mJ_per_K2_per_mol_of_atoms": 0.91, "density_g_per_cm3": 4.37, "volume_Å3_per_atom": 15.67, "magnetic_order": "ferromagnetic", "kind_of_order_is_decided_in_this_method": false, "net_moment_μB_per_formula_unit": 1.98, "dimensions_of_bonding": 3, "is_polar": false, "nearest_neighbours_Å": {"Rh–Al": 2.49, "Al–Al": 2.75, "V–Al": 2.75}, "neighbours": {"V": "12 Al (8 at 2.75 and 4 at 2.94 Å) and 2 Rh at 3.18 Å", "Rh": "8 Al at 2.49 Å and 2 V at 3.18 Å", "Al1": "8 Al at 2.75 Å and 4 V at 2.94 Å [cuboctahedron]", "Al2": "2 Rh at 2.49 Å (113° apart), 2 V at 2.75 Å and 7 Al (2 at 2.75, 1 at 2.76 and 4 at 2.94 Å)"}, "lowest_mixture_of_other_formulas": [{"formula": "VAl3", "space_group": "I4/mmm", "share_of_atoms": 0.571, "formation_energy_eV_per_atom": -0.336, "structure_is_from": "the Materials Project"}, {"formula": "Rh2Al5", "space_group": "P6_3/mmc", "share_of_atoms": 0.333, "formation_energy_eV_per_atom": -0.797, "structure_is_from": "the Materials Project"}, {"formula": "RhAl", "space_group": "Pm-3m", "share_of_atoms": 0.095, "formation_energy_eV_per_atom": -1.167, "structure_is_from": "the Materials Project"}], "energy_above_that_mixture_meV_per_atom": 73}, "structure": {"cell": {"a": 4.152, "c": 6.364}, "sites": [["V", "1a", 0, 0, 0], ["Rh", "1b", 0, 0, 0.5], ["Al", "1c", 0.5, 0.5, 0], ["Al", "4i", 0, 0.5, 0.2831]], "relaxed_in": "r²SCAN", "before_relaxation": {"source": "a calculated one from the Alexandria database", "space_group": "P4/mmm", "cell": {"a": 4.152, "c": 6.431}, "sites": [["V", "1a", 0, 0, 0], ["Rh", "1b", 0, 0, 0.5], ["Al", "1c", 0.5, 0.5, 0], ["Al", "4i", 0, 0.5, 0.2817]]}}, "notes_on_the_results": {"notes": ["The magnetic order is undecided, since the lowest states are too close to rank with confidence."]}, "run_times": {"relaxation_and_ground_state": ["The learned potential PET-OMat, first guess at the structure, which DFT may not use (7 atoms): 10 s on 4 vCPUs (AMD EPYC).", "r²SCAN single point, 12 runs: from 7 s (7 atoms, 294 k-points, light settings) to 33 s (14 atoms, 144 k-points, spin-polarised, light settings) on 4 vCPUs (Intel Xeon), summing to 3.1 min.", "r²SCAN single point, 3 runs (spin-polarised): from 9 s (14 atoms, 384 k-points) to 18 s (28 atoms, 72 k-points, light settings) on 16 vCPUs, summing to 40 s.", "r²SCAN relaxation, 3 runs (spin-polarised): from 14 s (7 atoms, 384 k-points, 6 steps) to 28 s (14 atoms, 392 k-points, 4 steps) on 16 vCPUs (Intel Xeon), summing to 58 s.", "r²SCAN single point with band energies (7 atoms, 784 k-points, bands at 193 k-points, spin-polarised): 10 s on 16 vCPUs (Intel Xeon).", "Together these used 42 vCPU-minutes."]}}